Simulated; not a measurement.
{"material": "amorphous In₀.₈Mg₀.₂O₁.₄ on monolayer WSe₂", "family": "amorphous insulators on monolayer channels", "design": {"channel": "WSe2", "host": "In", "guest": "Mg", "share": 0.2, "nitrogen": 0}, "what": "one periodic stack of amorphous In₀.₈Mg₀.₂O₁.₄ and monolayer WSe₂, with two interfaces", "formula": "In48Mg12W12H8O88Se24", "method": "A stack is periodic, with one perfect trigonal prismatic sheet of 12 formula units between the two faces of a film of the insulator. The film was melted and quenched alone by the learned potential PET-MAD, with every mass set to 25 u, and four hydrogens on each face, which extra anions balance (two H₂O in an oxide). Restraints kept it within 21 Å, the anions apart, and each hydrogen on an anion near its face. That potential, with D3's dispersion, laid the sheet on the film and set the stack's height. Then r²SCAN+rVV10 relaxed its atoms for up to about eight steps at Γ, and r²SCAN at one other k-point lined up the sheet and the film's middle by the potentials at their atoms. The insulator's edges are medians over 6 cells of the glass alone, which PET-MAD quenched and r²SCAN relaxed. They are from PBE0 with 1/ε∞ of exact exchange, in one snapshot of PET-MAD's zero-point and 300 K vibrations. The sheet is cut from the 2H crystal, as r²SCAN+rVV10 relaxes that. Its edges are the free sheet's in HSE06, each moved as spin–orbit coupling moves r²SCAN's. The code is our DFT code, but for the crystal, the spin–orbit shifts and the glass's ε∞, which are VASP's.", "check_against_measurements": {"summary": "This method failed its check, against 20 barriers for holes by photoemission on MoS₂ and WS₂ of one or more layers. A change of insulator was 1.31 eV off (root mean square), where 0.5 was allowed and predicting no change gives 1.28. The values were 1.0 eV off, and the worst, one each of TiO₂ and ZnO, 2.5 eV. Three changes of channel on silica were 0.95 eV off, against 0.57. Six conduction edges by internal photoemission were from 0.4 eV too low to 1.4 eV too high. These figures are from before hydrogen was tethered to the anions in the melt. The channel's gap, which the barrier for electrons subtracts, is unchecked, as are the density, the permittivity and the bonds.", "properties": {}}, "caveats": ["The barriers rest on the dipoles of the film's faces, which the potential and the assumed amount of hydrogen set, and the standard errors leave that out. The potential feels no long-range field, and nothing keeps a film unpolarised. So a stack's barriers are for the film's middle, between faces whose own can differ by 2 eV. An insulator that is grown on a sheet may meet it quite differently, and its screening of the sheet's gap isn't included.", "A stack has a gap if r²SCAN gives it over 0.3 eV at its one k-point. The others are averaged in, and the mean is unsound if they are the majority.", "By our own rule, a cell is partly crystallised if its cations' strongest Bragg peak is over half a perfect crystal's. Glassy ones have 0.15 to 0.4 of it, and some lie between.", "The hybrid's gaps of these glasses can miss those of real films by about 2 eV either way. Silica's is 9.9 eV against a measured 8.9 (Afanas'ev and Stesmans, 2000).", "The quick quench leaves defects in some films, such as molecules of water, or silicon with under four anions."], "this_stack": {"electron_barrier_ev": -1.623, "hole_barrier_ev": 2.691, "r2scan_gap_at_one_k_point_ev": 0.791}, "mean_of_all_stacks": {"electron_barrier_ev": -1.091, "hole_barrier_ev": 2.159, "percent_with_a_gap": 100.0}, "partly_crystallised": false, "strongest_bragg_peak_of_the_cations": 0.29, "closest_pair_across_without_hydrogen": {"atoms": "Se–O", "angstrom": 2.83}, "hydrogens_on_no_anion": 0, "oxygens_with_two_or_more_hydrogens": 0, "quench_ps": 15.3, "structure_from_learned_potential": {"lattice_angstrom": [[11.424, 0.0, 0.0], [-5.712, 9.894, 0.0], [0.0, 0.0, 26.183]], "sites_fractional": [["W", 0.142, 0.6557, 0.056], ["Se", 0.8093, 0.3225, 0.9924], ["Se", 0.8085, 0.3245, 0.1199], ["W", 0.3095, 0.9903, 0.0559], ["Se", 0.977, 0.6576, 0.9919], ["Se", 0.975, 0.6546, 0.1188], ["W", 0.1411, 0.1563, 0.0551], ["Se", 0.809, 0.824, 0.9937], ["Se", 0.8098, 0.8231, 0.1205], ["W", 0.3082, 0.4897, 0.0564], ["Se", 0.9738, 0.158, 0.9936], ["Se", 0.9769, 0.1573, 0.1203], ["W", 0.4746, 0.8235, 0.057], ["Se", 0.142, 0.4891, 0.9928], ["Se", 0.142, 0.4899, 0.1201], ["W", 0.4752, 0.3232, 0.055], ["Se", 0.142, 0.989, 0.9924], ["Se", 0.1424, 0.9902, 0.1191], ["W", 0.6424, 0.6575, 0.0567], ["Se", 0.3087, 0.3242, 0.9921], ["Se", 0.3066, 0.3202, 0.118], ["W", 0.8093, 0.9905, 0.0573], ["Se", 0.4756, 0.6572, 0.993], ["Se", 0.4743, 0.6567, 0.1201], ["W", 0.6421, 0.1576, 0.0565], ["Se", 0.309, 0.8226, 0.9931], ["Se", 0.3071, 0.8234, 0.12], ["W", 0.8098, 0.4897, 0.0552], ["Se", 0.4757, 0.1566, 0.9922], ["Se", 0.4748, 0.1578, 0.1195], ["W", 0.9753, 0.8222, 0.0565], ["Se", 0.6425, 0.4918, 0.992], ["Se", 0.6431, 0.4894, 0.1185], ["W", 0.9753, 0.3238, 0.057], ["Se", 0.6422, 0.9897, 0.9941], ["Se", 0.6418, 0.9908, 0.1204], ["O", 0.3066, 0.9965, 0.5053], ["In", 0.0845, 0.4198, 0.3001], ["In", 0.9791, 0.6263, 0.7684], ["O", 0.7504, 0.6222, 0.2651], ["In", 0.7505, 0.4344, 0.4177], ["In", 0.6149, 0.6693, 0.6075], ["O", 0.9478, 0.6857, 0.5654], ["O", 0.3942, 0.7165, 0.8301], ["O", 0.5384, 0.7266, 0.2642], ["In", 0.9187, 0.7879, 0.3865], ["In", 0.3646, 0.5687, 0.2362], ["In", 0.8716, 0.3634, 0.6824], ["Mg", 0.6606, 0.2686, 0.7821], ["O", 0.5137, 0.0111, 0.6859], ["In", 0.4189, 0.159, 0.8537], ["In", 0.6604, 0.1286, 0.3776], ["O", 0.0469, 0.3484, 0.7004], ["O", 0.1888, 0.5693, 0.2407], ["In", 0.6598, 0.5525, 0.8325], ["O", 0.0553, 0.9477, 0.6161], ["In", 0.6201, 0.8128, 0.4269], ["O", 0.5718, 0.1398, 0.4544], ["In", 0.7578, 0.4476, 0.2989], ["In", 0.1935, 0.567, 0.7186], ["O", 0.6774, 0.0415, 0.3076], ["O", 0.1736, 0.8079, 0.785], ["In", 0.4704, 0.2112, 0.5114], ["In", 0.6649, 0.4842, 0.7018], ["O", 0.9424, 0.4312, 0.5885], ["Mg", 0.0047, 0.3347, 0.4043], ["O", 0.66, 0.6281, 0.7545], ["O", 0.3058, 0.0636, 0.4072], ["O", 0.7732, 0.8905, 0.5964], ["O", 0.253, 0.5667, 0.64], ["O", 0.3257, 0.4869, 0.733], ["O", 0.0725, 0.5053, 0.7856], ["O", 0.4169, 0.552, 0.4585], ["Mg", 0.4183, 0.3409, 0.2772], ["O", 0.033, 0.6076, 0.6841], ["O", 0.7981, 0.2158, 0.7595], ["O", 0.557, 0.3796, 0.4519], ["In", 0.282, 0.9705, 0.3339], ["In", 0.3552, 0.3585, 0.7792], ["Mg", 0.1567, 0.9993, 0.4602], ["O", 0.0721, 0.8304, 0.3247], ["O", 0.6422, 0.89, 0.7819], ["O", 0.2993, 0.1905, 0.9054], ["O", 0.4636, 0.518, 0.8267], ["Mg", 0.5976, 0.5633, 0.4743], ["O", 0.798, 0.4473, 0.7446], ["Mg", 0.1896, 0.3686, 0.6498], ["O", 0.6274, 0.2933, 0.3552], ["In", 0.1841, 0.8173, 0.8669], ["In", 0.0892, 0.8271, 0.6665], ["In", 0.1347, 0.1629, 0.3464], ["In", 0.6905, 0.0305, 0.7206], ["O", 0.3085, 0.1663, 0.3137], ["Mg", 0.8366, 0.0319, 0.3299], ["O", 0.9522, 0.4915, 0.2819], ["O", 0.5884, 0.3339, 0.2512], ["O", 0.4919, 0.3158, 0.7303], ["In", 0.9433, 0.8411, 0.2663], ["O", 0.4496, 0.9538, 0.3699], ["In", 0.779, 0.798, 0.7074], ["In", 0.1184, 0.6111, 0.6041], ["O", 0.6517, 0.2723, 0.5481], ["Mg", 0.3278, 0.9329, 0.5709], ["O", 0.8198, 0.8457, 0.3247], ["O", 0.0399, 0.0158, 0.5142], ["In", 0.908, 0.0505, 0.4636], ["In", 0.9978, 0.2635, 0.7758], ["O", 0.1573, 0.4972, 0.3755], ["In", 0.494, 0.8593, 0.3061], ["O", 0.2384, 0.9936, 0.711], ["Mg", 0.3585, 0.9285, 0.7418], ["In", 0.3997, 0.9524, 0.4467], ["O", 0.7502, 0.8575, 0.4935], ["Mg", 0.8045, 0.9493, 0.8387], ["O", 0.1544, 0.339, 0.8334], ["In", 0.5114, 0.9264, 0.8371], ["O", 0.0085, 0.0536, 0.2756], ["O", 0.8517, 0.9989, 0.7019], ["O", 0.8498, 0.4735, 0.4895], ["In", 0.3449, 0.5073, 0.3715], ["O", 0.9835, 0.0731, 0.7987], ["O", 0.7142, 0.7509, 0.8636], ["In", 0.1025, 0.964, 0.7766], ["O", 0.9606, 0.7994, 0.7301], ["In", 0.3701, 0.1749, 0.6765], ["In", 0.4419, 0.2725, 0.3855], ["O", 0.9352, 0.0176, 0.9014], ["In", 0.9061, 0.8457, 0.5571], ["O", 0.8741, 0.6341, 0.8347], ["In", 0.7721, 0.4812, 0.5724], ["O", 0.6526, 0.5691, 0.5467], ["Mg", 0.8846, 0.0698, 0.6338], ["O", 0.2723, 0.305, 0.4012], ["O", 0.2446, 0.8129, 0.628], ["In", 0.6478, 0.9253, 0.5426], ["O", 0.7009, 0.369, 0.6448], ["O", 0.2664, 0.1583, 0.8002], ["O", 0.04, 0.2636, 0.4663], ["O", 0.396, 0.1202, 0.6021], ["O", 0.0494, 0.8009, 0.4446], ["O", 0.2658, 0.405, 0.2932], ["O", 0.7011, 0.6847, 0.4127], ["O", 0.2056, 0.7078, 0.5297], ["In", 0.6355, 0.6637, 0.3259], ["O", 0.7025, 0.0309, 0.8702], ["O", 0.2022, 0.4524, 0.5347], ["O", 0.0348, 0.785, 0.2154], ["O", 0.0719, 0.9132, 0.856], ["O", 0.8242, 0.2967, 0.4162], ["O", 0.5748, 0.7469, 0.6774], ["O", 0.0221, 0.0125, 0.4031], ["O", 0.7549, 0.647, 0.651], ["O", 0.2836, 0.2715, 0.6428], ["O", 0.3052, 0.2364, 0.5181], ["O", 0.3632, 0.759, 0.7258], ["O", 0.513, 0.9611, 0.5817], ["In", 0.2116, 0.5451, 0.8476], ["O", 0.5994, 0.3429, 0.8372], ["In", 0.4306, 0.7983, 0.6476], ["O", 0.7792, 0.1644, 0.6478], ["O", 0.4972, 0.0739, 0.7908], ["O", 0.484, 0.8369, 0.4754], ["In", 0.3485, 0.6478, 0.5134], ["Mg", 0.7458, 0.2428, 0.4889], ["In", 0.0242, 0.659, 0.4951], ["In", 0.6016, 0.1523, 0.6187], ["In", 0.1263, 0.1429, 0.8656], ["O", 0.3151, 0.8524, 0.2803], ["In", 0.2516, 0.3536, 0.478], ["In", 0.1145, 0.6987, 0.2618], ["O", 0.9888, 0.2277, 0.3408], ["O", 0.4859, 0.7205, 0.5728], ["O", 0.4932, 0.7163, 0.3633], ["In", 0.1816, 0.1378, 0.5817], ["O", 0.4998, 0.4597, 0.3391], ["O", 0.0481, 0.2136, 0.6012], ["O", 0.1446, 0.6376, 0.8965], ["O", 0.7587, 0.0117, 0.4038], ["In", 0.4905, 0.678, 0.7648], ["O", 0.4381, 0.4432, 0.2156], ["O", 0.3826, 0.9684, 0.8836], ["O", 0.8093, 0.1296, 0.521], ["In", 0.9947, 0.3056, 0.5459], ["O", 0.8309, 0.5793, 0.3624], ["H", 0.5067, 0.4655, 0.19], ["H", 0.0483, 0.1134, 0.2468], ["H", 0.5772, 0.2449, 0.2482], ["H", 0.7057, 0.5961, 0.2324], ["H", 0.9505, 0.9414, 0.9028], ["H", 0.6282, 0.7332, 0.877], ["H", 0.7075, 0.0458, 0.9065], ["H", 0.9153, 0.728, 0.8463]]}, "structure_after_r2scan": {"lattice_angstrom": [[11.424, 0.0, 0.0], [-5.712, 9.894, 0.0], [0.0, 0.0, 26.183]], "sites_fractional": [["W", 0.0876, 0.6475, 0.0571], ["Se", 0.754, 0.3114, 0.9927], ["Se", 0.7547, 0.3163, 0.1208], ["W", 0.2562, 0.9817, 0.0582], ["Se", 0.9238, 0.6491, 0.9917], ["Se", 0.9194, 0.6456, 0.12], ["W", 0.0867, 0.1474, 0.0565], ["Se", 0.7551, 0.8163, 0.9932], ["Se", 0.7554, 0.8137, 0.1212], ["W", 0.252, 0.4789, 0.0571], ["Se", 0.9195, 0.1488, 0.994], ["Se", 0.9215, 0.1477, 0.1214], ["W", 0.4196, 0.8141, 0.058], ["Se", 0.0865, 0.4802, 0.9933], ["Se", 0.0867, 0.4807, 0.1212], ["W", 0.4195, 0.3129, 0.0562], ["Se", 0.0908, 0.9811, 0.9941], ["Se", 0.0866, 0.9806, 0.1208], ["W", 0.5887, 0.6493, 0.0564], ["Se", 0.2535, 0.3141, 0.9924], ["Se", 0.2519, 0.3114, 0.12], ["W", 0.7544, 0.9809, 0.0578], ["Se", 0.4193, 0.6477, 0.9935], ["Se", 0.4199, 0.6456, 0.1208], ["W", 0.5871, 0.1479, 0.0579], ["Se", 0.2543, 0.815, 0.9942], ["Se", 0.2528, 0.8133, 0.122], ["W", 0.7569, 0.4811, 0.0549], ["Se", 0.4211, 0.1471, 0.9934], ["Se", 0.4215, 0.1498, 0.1218], ["W", 0.921, 0.8134, 0.0568], ["Se", 0.5871, 0.4811, 0.992], ["Se", 0.5922, 0.4818, 0.1171], ["W", 0.9206, 0.3144, 0.0577], ["Se", 0.5862, 0.9803, 0.9944], ["Se", 0.5874, 0.9811, 0.1217], ["O", 0.318, 0.998, 0.5053], ["In", 0.0933, 0.4199, 0.2999], ["In", 0.9955, 0.6301, 0.7691], ["O", 0.7617, 0.6245, 0.2634], ["In", 0.7606, 0.4353, 0.4167], ["In", 0.6303, 0.6736, 0.6084], ["O", 0.9604, 0.6866, 0.5643], ["O", 0.4089, 0.7231, 0.8298], ["O", 0.5448, 0.7222, 0.2635], ["In", 0.9291, 0.7885, 0.3857], ["In", 0.3715, 0.5651, 0.2343], ["In", 0.8864, 0.3674, 0.6834], ["Mg", 0.6841, 0.2738, 0.7852], ["O", 0.5285, 0.0152, 0.6857], ["In", 0.4354, 0.1651, 0.8541], ["In", 0.6694, 0.1277, 0.377], ["O", 0.0628, 0.3512, 0.6996], ["O", 0.1964, 0.566, 0.2394], ["In", 0.6762, 0.5573, 0.8328], ["O", 0.0704, 0.9474, 0.6148], ["In", 0.6302, 0.8118, 0.4267], ["O", 0.5816, 0.1387, 0.4545], ["In", 0.7667, 0.4481, 0.2975], ["In", 0.2097, 0.5696, 0.7183], ["O", 0.6855, 0.0394, 0.3071], ["O", 0.19, 0.813, 0.7856], ["In", 0.4822, 0.2126, 0.5113], ["In", 0.6789, 0.4879, 0.7026], ["O", 0.9552, 0.4337, 0.5876], ["Mg", 0.0144, 0.3368, 0.404], ["O", 0.6765, 0.6333, 0.7549], ["O", 0.3168, 0.0631, 0.4071], ["O", 0.7871, 0.8933, 0.5959], ["O", 0.2668, 0.5704, 0.639], ["O", 0.3435, 0.4948, 0.7346], ["O", 0.0885, 0.5095, 0.7854], ["O", 0.4286, 0.5533, 0.4584], ["Mg", 0.4245, 0.3377, 0.2764], ["O", 0.0462, 0.6088, 0.6837], ["O", 0.8174, 0.2209, 0.7591], ["O", 0.5671, 0.3793, 0.4515], ["In", 0.2906, 0.9686, 0.3338], ["In", 0.3659, 0.3627, 0.7818], ["Mg", 0.1671, 0.9998, 0.4593], ["O", 0.0812, 0.8313, 0.3245], ["O", 0.6589, 0.894, 0.7825], ["O", 0.319, 0.205, 0.9043], ["O", 0.4807, 0.5245, 0.8276], ["Mg", 0.6091, 0.5631, 0.4745], ["O", 0.8128, 0.4508, 0.745], ["Mg", 0.2001, 0.3708, 0.6467], ["O", 0.6372, 0.293, 0.3546], ["In", 0.2014, 0.821, 0.8679], ["In", 0.1037, 0.8306, 0.6672], ["In", 0.1449, 0.1656, 0.3455], ["In", 0.7037, 0.0341, 0.7216], ["O", 0.3179, 0.165, 0.314], ["Mg", 0.846, 0.032, 0.3289], ["O", 0.9611, 0.4914, 0.282], ["O", 0.597, 0.3386, 0.2502], ["O", 0.5013, 0.325, 0.7295], ["In", 0.9557, 0.8428, 0.2657], ["O", 0.4595, 0.9521, 0.3698], ["In", 0.7947, 0.803, 0.7086], ["In", 0.1303, 0.6142, 0.6039], ["O", 0.6642, 0.2742, 0.5479], ["Mg", 0.3415, 0.9381, 0.5715], ["O", 0.8296, 0.8462, 0.3241], ["O", 0.0516, 0.0183, 0.5136], ["In", 0.9188, 0.0518, 0.4628], ["In", 0.0156, 0.2633, 0.7746], ["O", 0.1683, 0.4994, 0.3754], ["In", 0.5025, 0.8571, 0.3053], ["O", 0.2529, 0.9974, 0.7108], ["Mg", 0.3744, 0.9336, 0.7425], ["In", 0.4096, 0.9513, 0.4467], ["O", 0.7619, 0.8588, 0.4929], ["Mg", 0.8202, 0.9531, 0.8392], ["O", 0.1732, 0.3422, 0.8316], ["In", 0.5276, 0.9321, 0.8387], ["O", 0.0183, 0.0544, 0.2746], ["O", 0.8656, 0.0033, 0.7018], ["O", 0.8602, 0.4751, 0.4886], ["In", 0.3554, 0.5076, 0.3708], ["O", 0.9996, 0.0744, 0.7987], ["O", 0.7319, 0.7552, 0.8639], ["In", 0.1192, 0.9667, 0.7775], ["O", 0.976, 0.8024, 0.7308], ["In", 0.3828, 0.1804, 0.677], ["In", 0.4519, 0.2718, 0.3847], ["O", 0.9487, 0.027, 0.9022], ["In", 0.9192, 0.8471, 0.5567], ["O", 0.8904, 0.6374, 0.8349], ["In", 0.7846, 0.4826, 0.5722], ["O", 0.6666, 0.5723, 0.5472], ["Mg", 0.8955, 0.0731, 0.6336], ["O", 0.2837, 0.3057, 0.4009], ["O", 0.2575, 0.8156, 0.6277], ["In", 0.6594, 0.9262, 0.5422], ["O", 0.7144, 0.3729, 0.645], ["O", 0.2836, 0.161, 0.8], ["O", 0.0514, 0.2659, 0.4657], ["O", 0.4107, 0.1252, 0.6023], ["O", 0.0589, 0.8014, 0.4444], ["O", 0.2719, 0.4022, 0.2946], ["O", 0.7124, 0.6843, 0.4125], ["O", 0.2166, 0.7063, 0.5288], ["In", 0.646, 0.6638, 0.3245], ["O", 0.7203, 0.0384, 0.87], ["O", 0.2153, 0.4516, 0.5353], ["O", 0.0471, 0.7863, 0.2143], ["O", 0.0913, 0.9199, 0.8574], ["O", 0.8331, 0.2964, 0.4159], ["O", 0.5907, 0.7525, 0.6776], ["O", 0.033, 0.014, 0.4025], ["O", 0.7714, 0.652, 0.6517], ["O", 0.2927, 0.2719, 0.642], ["O", 0.3183, 0.2395, 0.5184], ["O", 0.377, 0.7636, 0.7251], ["O", 0.5265, 0.9643, 0.5818], ["In", 0.2278, 0.5476, 0.847], ["O", 0.6168, 0.3484, 0.8377], ["In", 0.4449, 0.8025, 0.6478], ["O", 0.7934, 0.1698, 0.6478], ["O", 0.5176, 0.0793, 0.7909], ["O", 0.4951, 0.8368, 0.4757], ["In", 0.3613, 0.6478, 0.5142], ["Mg", 0.7559, 0.2429, 0.4884], ["In", 0.036, 0.659, 0.4943], ["In", 0.6152, 0.1561, 0.6191], ["In", 0.141, 0.1425, 0.867], ["O", 0.3228, 0.849, 0.2806], ["In", 0.2628, 0.354, 0.4774], ["In", 0.1242, 0.6963, 0.2594], ["O", 0.9972, 0.2282, 0.3407], ["O", 0.5003, 0.7231, 0.573], ["O", 0.5044, 0.7164, 0.3629], ["In", 0.1928, 0.1385, 0.5811], ["O", 0.5099, 0.4598, 0.3378], ["O", 0.0581, 0.2135, 0.5998], ["O", 0.1617, 0.6396, 0.8963], ["O", 0.7679, 0.0113, 0.4034], ["In", 0.5064, 0.6833, 0.766], ["O", 0.4278, 0.428, 0.2134], ["O", 0.3994, 0.9753, 0.8842], ["O", 0.8206, 0.1302, 0.5202], ["In", 0.0057, 0.307, 0.5451], ["O", 0.8399, 0.5796, 0.3611], ["H", 0.5044, 0.4546, 0.1909], ["H", 0.0565, 0.1134, 0.2454], ["H", 0.5897, 0.2544, 0.2396], ["H", 0.7196, 0.6002, 0.2301], ["H", 0.9571, 0.9479, 0.9087], ["H", 0.6464, 0.7366, 0.8785], ["H", 0.7329, 0.0616, 0.9057], ["H", 0.9316, 0.7299, 0.848]]}, "definitions": "The barrier for holes is the channel's valence edge less the insulator's, and that for electrons is the insulator's conduction edge less the channel's. By our own rule, the glass's valence edge passes over one filled level for every 20 anions, which in oxides usually puts it 0.2 to 0.7 eV under the highest, and with nitrogen can put it further. Its conduction edge passes over up to as many empty levels that are spread over fewer than ten atoms.", "run_times": ["r²SCAN and HSE06 on the channel in our DFT code, 2 runs (3 to 12 atoms): 24 to 45 s each on 16 vCPUs (AMD EPYC, Intel Xeon).", "melt, quench and vibrations of the glass with PET-MAD, 6 runs (120 atoms): 2,416 to 3,695 s each on 4 vCPUs (AMD EPYC).", "r²SCAN relaxation of the glass in our DFT code, 6 runs (120 atoms): 203 to 522 s each on 16 vCPUs (AMD EPYC).", "levels of the glass in our DFT code, once with HSE06 and twice with dielectric-dependent PBE0, 6 runs (120 atoms): 329 to 524 s each on 16 vCPUs (AMD EPYC).", "melt and quench of the film with PET-MAD, 16 runs (156 atoms): 2,394 to 3,899 s each on 4 vCPUs (AMD EPYC).", "relaxation of the sheet on the film with PET-MAD and D3, 16 runs (192 atoms): 492 to 819 s each on 4 vCPUs (AMD EPYC).", "r²SCAN+rVV10 relaxation of the stack in our DFT code, 16 runs (192 atoms): 117 to 301 s each on 16 vCPUs (AMD EPYC, Intel Xeon)."]}